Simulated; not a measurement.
{"film": "amorphous In–Ga oxide (In:Ga = 1:5)", "defect": "one added O", "series": "Added O atoms in amorphous In–Ga oxide (In:Ga = 1:5), from site to site", "method": "Plane-wave PAW DFT in our DFT code, at the one k-point (¼, ¼, ¼) and at the film's own fixed lattice. r²SCAN found the structures, with the middle of a smooth cutoff at 330 eV in the searches and then at 540 eV. HSE06, DD-PBE0 and HISS are single points at those structures, at 510 eV. DD-PBE0 has 1/ε∞ = 0.298 of exact exchange, by the film's calculated ε∞, and HISS is a double range-separated hybrid. An even number of electrons was relaxed without spin, and then tested for a lower magnetic state in r²SCAN, but in the hybrids only at a peroxide's saddles with a narrow gap. \"HSE06, relaxed\" is no single point, but has each structure converged again in HSE06. At each charge DFT relaxed starting structures about the site. Where a first round of those gave a form of the wanted sort, with an even number of electrons, a learned potential proposed more. The lowest form of that sort was taken, which needn't be the lowest in the cell. Where hops were searched, it then settled, step by step, into any lower minimum that it reaches with its charge kept, either over less than 0.2 eV or, if that minimum is no hop away, by a way no higher than its lowest hop. The film wasn't annealed about it. At −2 the added O is an oxide ion like the rest, and is taken to be the one that is left over when all O are matched to the perfect film's sites by the least movement. At 0 two O are bonded, as a peroxide. The first starts lay within about 3.5 Å of the chosen O, and were followed wherever they relaxed to. The charge −1, which has one hole within 4.2 Å of the added O, was searched from their forms. A single hole counts as trapped if two atoms have at least 0.45 of its spin in r²SCAN, by Hirshfeld's moments. r²SCAN tends to spread a hole, and to distort the film too little about it. It may find none where a hybrid would, and the hybrids' single points may bind one too weakly. That, or a missed form, would make the correlation energy U too low. So a hole was also relaxed in HSE06 directly, with the metals pushed back from one O near the defect, and the spin set there. It began from r²SCAN's lowest minimum, or from the form with no hole, and r²SCAN's starts may include its result. In \"HSE06, relaxed\", levels and comparisons between sites take the lower of the two forms, unless that hole went over 4.2 Å away. Where it's over 0.1 eV the lower, those comparisons leave out the other methods' values that involve this charge, as a film's means always do. They leave out those values in every method where HSE06's hole didn't stay at the defect, and r²SCAN's lies over 0.2 eV above one that spread or went elsewhere. A formation energy has the Fermi level at the same method's conduction edge, counts O from ½O₂ at rest, and has Kumagai and Oba's correction for a charge's images. A level (q/q′) is the Fermi level at which those charges' lowest forms tie. Unless they say otherwise, levels are counted from the same method's conduction edge in the perfect cell, with its atoms at rest, so a positive one is in the band. The valence edge is that cell's highest filled level, and a level under it means that the holes would rather be in the band. Two charges' forms may lie at different places, and what is calculated from both then includes the energy of that move. The edges are from a 2×2×2 mesh through Γ. Electrons that spread over more than a quarter of the atoms are the band's, and give no value. Atoms' charges and spins, lengths and harmonic wavenumbers are r²SCAN's, the last with all but the defect's own atoms held. A free energy adds the ideal gases, those atoms' modes and an O₂'s spin states, less the chosen O's three modes for each O of the film that those atoms include or replace, and no other change in the film's vibrations or edges. To see whether the glass itself had relaxed, each of r²SCAN's forms was undone and relaxed, which can miss a gain. A form one hop away wasn't, and may include one. It's the end of a hop that was recorded, and others may end lower. In, Ga and Zn count as bonded to O, F or N within 2.65, 2.35 and 2.5 Å, and to Cl within 0.35 more. Two anions are bonded within 2.1 Å, or 2.3 with Cl. A metal's count of O leaves out an added O₂. Its bond to O is broken or made if it passes that length by 0.15 Å on both sides. Coordinates are in Å from the middle of the defect's anions, or from the O that has most of a lone hole, as are a form's distances to the chosen site and to other forms. The film's change leaves out any atom that is added or taken out, with its bonds.", "film's_making": "The film is modelled by 8 cubic, periodic and stoichiometric cells of 180 atoms, with no surface and no hydrogen of their own. A learned potential cooled each from a melt, at 10 K/ps from 1,900 to 700 K, at no pressure. r²SCAN relaxed the cells to zero pressure, though a cube keeps a shear stress of about 1 GPa, and aged them: it put a vacancy (neutral, and +2) or a proton at each O, or a hydride beside each metal atom, relaxed, undid that and relaxed again, and kept any form that was over 0.04 eV lower with no O–O or metal–metal bond. A wider search can still find lower ones. A sputtered or ALD film isn't made so, and its structure may differ.", "known_errors": "At 30 sites of ten such defects in three compositions, r²SCAN's search was repeated with up to twice the starts and other random shakes. Of their 55 forms, 51 kept their energy within 0.05 eV. The other four differed by 0.3 to 0.5 eV (20 to 35% of r²SCAN's mean gap), two each way, so a search can miss a lower form. In cells four times as large, relaxed again in r²SCAN at the lower cutoff and with no new search, 55 formation energies moved by 0.13 eV, and 39 levels by 0.12 (root mean squares; both about 9% of that gap). Those of charged added O, of two holes and of two trapped electrons moved by up to 0.5. At the same structures, 16 r²SCAN levels differed in VASP by 0.04 eV, and 47 formation energies by 0.08 (root mean squares; 3 and 6% of that gap). From each method's conduction edge, 27 two-electron levels of added O, and of N, F or Cl in an O's place, lay on average 0.60 eV higher in r²SCAN than in the RPA with G₀W₀'s edge, and 0.42 higher in HSE06 (20 and 14% of G₀W₀'s gap). DD-PBE0's and HISS's differed from the RPA's by 2 and 4% of it (root mean squares).", "lab_check": "No energy or level of this defect in an amorphous film was compared with a measurement, so those and their trends with composition are unchecked. We found no sound measured energy of a peroxide of In, Ga or Zn. In crystals, the enthalpies of making Li₂O₂, SrO₂ and BaO₂ from their metals' oxides and O₂ were compared with measured ones, at 298 K and with r²SCAN's harmonic modes. HSE06's were too high by 0.29 eV for each added O (a root mean square; 49% of their size), which misses our bar of 0.2 eV, DD-PBE0's by 49%, HISS's by 41% and r²SCAN's by 27%. HSE06's changes between metals were off by 17% of the measured changes, within our bar of 50%. HSE06's gap of amorphous InGaZnO₄ is 21% under measured ones, and DD-PBE0's and HISS's are 8 to 9% over.", "cell": {"atoms": "In12 Ga60 O108", "side_Å": 12.94, "film's_density_g/cm³": 5.5}, "site": "cell 7, site 85, an O that was chosen at random, apart from its cell's others", "cell's_gap_eV": {"r²SCAN": 2.04, "HSE06": 3.14, "DD-PBE0": 4.32, "HISS": 4.13, "HSE06, relaxed": 3.17}, "calculated_static_permittivity_in_the_correction": 11.8, "charges": [{"charge": "0", "starting_structures": "54", "it_is": "a peroxide ion", "bonds": ["O–O at 1.467 Å"], "its_anions": [{"atom": "O", "its_metals_(and_how_many_O_each_has)": "Ga at 1.88 Å (5 O), In at 2.13 Å (5 O)", "Bader_charge_e": -0.73}, {"atom": "O", "its_metals_(and_how_many_O_each_has)": "Ga at 1.86 Å (4 O)", "Bader_charge_e": -0.66}], "from_the_chosen_site_Å": 0.38, "film's_change": {"furthest_move": "O by 0.56 Å", "move_over_0.5_Å": "1 O", "bonds_broken": "1 Ga–O"}, "atoms_within_3.5_Å_xyz": "O -0.21 0.24 0.66; O 0.21 -0.24 -0.66; Ga -1.96 0.87 0.40; Ga 1.91 0.43 -1.06; In 0.94 1.67 1.74; O 2.56 0.97 0.57; Ga 0.10 -2.77 0.42; O -1.55 -2.12 1.01; O -1.57 1.92 -1.41; O -2.94 -0.18 -0.79; O -0.74 -2.74 -1.26; O 1.91 -2.41 0.46; Ga -2.46 -2.06 -0.76; O -1.67 2.54 1.28; O 1.61 1.83 -2.29; O 0.89 3.35 0.48", "its_own_atoms'_wavenumbers_cm⁻¹": [936, 599, 519, 348, 252, 177], "formation_energy_eV": {"r²SCAN": 0.88, "HSE06": 1.02, "DD-PBE0": 0.98, "HISS": 0.89, "HSE06, relaxed": 1.01}, "to_add_for_a_free_energy_eV": {"against": "0.2 bar of O₂"}}, {"charge": "−1", "starting_structures": "9, of which 8 trapped their charge on other atoms", "its_anions": [{"atom": "O", "its_metals_(and_how_many_O_each_has)": "Ga at 1.95 Å (5 O), Ga at 1.98 Å (5 O)", "Bader_charge_e": -0.83, "spin": 0.76}], "atoms_with_at_least_0.1_of_the_hole's_spin": [{"atom": "O", "its_metals_(and_how_many_O_each_has)": "Ga at 1.95 Å (5 O), Ga at 1.98 Å (5 O)", "Bader_charge_e": -0.83, "spin": 0.76, "is_the_defect's_own_atom": true}, {"atom": "O", "its_metals_(and_how_many_O_each_has)": "Ga at 1.88 Å (5 O), Ga at 1.92 Å (5 O), Ga at 1.97 Å (5 O)", "Bader_charge_e": -1.27, "spin": 0.12, "from_the_first_Å": 2.45, "is_the_defect's_own_atom": false}], "from_the_chosen_site_Å": 2.43, "film's_change": {"furthest_move": "O by 0.46 Å"}, "atoms_within_3.5_Å_xyz": "O 0.00 0.00 0.00; Ga 0.01 -1.83 -0.67; Ga 1.45 0.87 1.03; O 0.75 -0.82 -2.18; O -0.06 0.84 2.39; O -0.89 -2.29 0.92; O 2.74 -0.26 0.16; O 1.45 2.41 -0.15; Ga -0.27 2.90 -0.64; O -0.67 1.98 -2.15; O -1.67 2.47 0.62; O 1.58 -2.73 -0.24; Ga 2.59 -0.44 -1.76; Ga 0.18 0.66 -3.19; O -2.99 0.35 1.31; Ga -2.57 -1.53 1.37; Ga -1.84 1.33 2.42; O -3.00 -1.58 -0.49; Ga -0.02 -2.26 2.58", "formation_energy_eV": {"r²SCAN": -0.04, "HSE06": 0.1, "DD-PBE0": -0.43, "HISS": -0.4, "HSE06, relaxed": 0.06}, "of_which_the_images'_correction_in_r²SCAN_eV": 0.12, "the_hole_as_it_relaxed_in_HSE06_directly,_with_that_method's_lengths_and_spins": {"its_anions": [{"atom": "O", "its_metals_(and_how_many_O_each_has)": "Ga at 1.96 Å (5 O), Ga at 2.01 Å (5 O)", "spin": 0.82}], "atoms_with_at_least_0.1_of_the_hole's_spin": [{"atom": "O", "its_metals_(and_how_many_O_each_has)": "Ga at 1.96 Å (5 O), Ga at 2.01 Å (5 O)", "spin": 0.82, "is_the_defect's_own_atom": true}], "from_the_chosen_site_Å": 2.43, "from_the_other_charges'_forms_Å": {"0": 2.2, "−2": 0.6}, "film's_change": {"furthest_move": "O by 0.44 Å"}, "formation_energy_eV": {"HSE06, relaxed": 0.06}}}, {"charge": "−2", "starting_structures": "48", "it_is": "an oxide ion", "its_anions": [{"atom": "O", "its_metals_(and_how_many_O_each_has)": "Ga at 1.84 Å (4 O), Ga at 1.93 Å (5 O), Ga at 2.05 Å (6 O)", "Bader_charge_e": -1.32}], "from_the_chosen_site_Å": 2.79, "film's_change": {"furthest_move": "O by 1.31 Å", "move_over_0.5_Å": "6 O, 1 Ga and 1 In", "bonds_broken": "3 Ga–O", "bonds_made": "2 In–O and 2 Ga–O"}, "atoms_within_3.5_Å_xyz": "O 0.00 0.00 0.00; Ga -0.54 -1.74 -0.20; Ga 0.92 0.89 1.44; Ga 1.67 -0.29 -1.15; O 2.43 -0.07 0.70; O 0.40 -0.99 -2.42; O 0.92 2.47 0.26; O 1.22 -2.39 -0.20; O -1.28 1.82 -1.78; O -0.60 0.81 2.73; Ga -0.82 2.79 -0.30; O -1.41 -2.21 1.32; O 1.46 1.34 -2.24; Ga -0.38 0.65 -2.97; O -1.44 -2.61 -1.54; O -2.22 2.39 0.96; Ga 2.55 -2.00 1.22", "its_own_atoms'_wavenumbers_cm⁻¹": [669, 411, 396], "formation_energy_eV": {"r²SCAN": -1.47, "HSE06": -1.61, "DD-PBE0": -2.62, "HISS": -2.45, "HSE06, relaxed": -1.67}, "of_which_the_images'_correction_in_r²SCAN_eV": 0.37, "to_add_for_a_free_energy_eV": {"against": "0.2 bar of O₂"}}], "between_the_charges'_forms_in_r²SCAN_Å": {"0 and −1": 2.2, "0 and −2": 2.5, "−1 and −2": 0.6}, "levels_from_the_conduction_edge_eV": {"(0/−2)": {"r²SCAN": -1.18, "HSE06": -1.31, "DD-PBE0": -1.8, "HISS": -1.67, "HSE06, relaxed": -1.34}, "(0/−1)": {"r²SCAN": -0.92, "HSE06": -0.91, "DD-PBE0": -1.41, "HISS": -1.28, "HSE06, relaxed": -0.94}, "(−1/−2)": {"r²SCAN": -1.44, "HSE06": -1.71, "DD-PBE0": -2.2, "HISS": -2.06, "HSE06, relaxed": -1.73}}, "those_levels_over_the_valence_edge_eV": {"(0/−2)": {"r²SCAN": 0.86, "HSE06": 1.82, "DD-PBE0": 2.52, "HISS": 2.46, "HSE06, relaxed": 1.83}, "(0/−1)": {"r²SCAN": 1.12, "HSE06": 2.22, "DD-PBE0": 2.91, "HISS": 2.84, "HSE06, relaxed": 2.22}, "(−1/−2)": {"r²SCAN": 0.61, "HSE06": 1.42, "DD-PBE0": 2.13, "HISS": 2.07, "HSE06, relaxed": 1.43}}, "correlation_energy_U,_the_second_electron's_level_less_the_first's_eV": {"r²SCAN": -0.52, "HSE06": -0.8, "DD-PBE0": -0.78, "HISS": -0.77, "HSE06, relaxed": -0.79}, "stablest_of_these_charges_at_the_conduction_edge,_before_any_hop": {"r²SCAN": "−2", "HSE06": "−2", "DD-PBE0": "−2", "HISS": "−2", "HSE06, relaxed": "−2"}, "those_methods_agree_on_it": true, "notes": ["At charge −2, the film doesn't go back once the defect is undone, but in r²SCAN stays 0.32 eV over where it began."], "note_on_the_runs": "A run of rough relaxations has up to four, with the time of all and the steps of the longest.", "run_times": ["rough r²SCAN relaxations of a search, in our DFT code, 41 runs (180 to 181 atoms): 100 to 1,669 s each on 4 vCPUs (AMD EPYC, Intel Xeon).", "relaxations with a learned potential, and not DFT, 2 runs (181 atoms): 7 to 8 s each on one shared H100.", "r²SCAN relaxation and single point, in our DFT code, 4 runs (180 to 181 atoms): 237 to 415 s each on 8 vCPUs (AMD EPYC, Intel Xeon).", "single points in HSE06, DD-PBE0, HISS, with the search for lower states, in our DFT code, 3 runs (181 atoms): 46 to 107 s each on one H100.", "HSE06 relaxation and single point, in our DFT code, 4 runs (181 atoms): 27 to 55 s each on one H100.", "r²SCAN force constants by finite differences, in our DFT code, 3 runs (180 to 181 atoms): 253 to 572 s each on 8 vCPUs (AMD EPYC, Intel Xeon).", "the molecule O₂ in each method, in our DFT code (2 atoms): 52 s on one H200.", "rough r²SCAN relaxations of a search, in our DFT code (180 atoms): 9 s on one H200.", "r²SCAN relaxation and single point, in our DFT code (180 atoms): 15 s on one H200.", "single points in HSE06, DD-PBE0, HISS, with the search for lower states, in our DFT code (180 atoms): 36 s on one H200.", "HSE06 relaxation and single point, in our DFT code (180 atoms): 20 s on one H200.", "single points in r²SCAN, HSE06, DD-PBE0, HISS, with the search for lower states, in our DFT code (180 atoms): 120 s on one H200.", "single points in HSE06, with the search for lower states, in our DFT code (180 atoms): 35 s on one H200."]}